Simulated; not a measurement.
{"formula": "CrFe2Ni", "space_group": "I4/mmm", "property": "relaxed structure and formation energy", "method": {"name": "r²SCAN", "program": "dft", "known_error": "On magnetic metals in our tests, it missed measured formation enthalpies by 0.08 eV per atom and volumes by 2% on average. Its competing phases and elements may have used any of our builds. Put on one zero, their energies agreed within 0.13 meV per atom in nine of ten, but about one magnetic run in fifty ended in another state."}, "notes": ["A learned potential took the relaxation's first steps, and DFT finished it. No distortion of lower symmetry was looked for, except any that an order of spins or orbitals brings, so the crystal may be unstable against one.", "The hull is built from a list of measured and predicted phases of these elements, in the same method. Most of those were relaxed by a learned potential and then loosely by DFT, which in a few left the potential's cell as it was.", "In our tests the cohesive energies of 22 transition metals missed by 0.4 eV per atom on average, and a compound carries its elements' errors in proportion.", "The states at the Fermi level are averaged over about 0.1 eV.", "The formation energy is relative to antiferromagnetic bcc Cr, ferromagnetic bcc Fe and ferromagnetic fcc Ni.", "Our list of phases has no other structure of this formula, so none was compared.", "r²SCAN puts the magnetic metals Cr, Fe and Co too low in energy beside many of their compounds, so one that has been made can seem unstable, most of all where that element is among its competing phases. In our tests, the formation energies of CoSb, Co₂P, Zr₂Co, HfCo₂, FeGe, FeSi and Cr₃Si lay about 0.1 to 0.2 eV per atom above measured ones, but those of Pt's alloys with Cr or Fe (CrPt₃, FePt, FePt₃ and Fe₃Pt) lay about as far below.", "r²SCAN can give a metal moments that are too large, or that the real one lacks, and can choose the wrong order."], "structure": {"cell": {"a": 3.565, "c": 7.388}, "sites": [["Cr", "2a", 0, 0, 0], ["Fe", "4d", 0, 0.5, 0.25], ["Ni", "2b", 0, 0, 0.5]], "relaxed_in": "r²SCAN", "before_relaxation": {"source": "a calculated one from the Alexandria database", "space_group": "I4/mmm", "cell": {"a": 3.57, "c": 7.165}, "sites": [["Cr", "2a", 0, 0, 0], ["Fe", "4d", 0, 0.5, 0.25], ["Ni", "2b", 0, 0, 0.5]]}}, "values": {"formation_energy_eV_per_atom": 0.031, "energy_above_hull_meV_per_atom": 90, "cohesive_energy_eV_per_atom": 4.34, "band_gap_eV": 0.0, "states_at_fermi_level_per_eV_per_atom": 0.54, "unenhanced_sommerfeld_coefficient_mJ_per_K2_per_mol_of_atoms": 1.28, "density_g_per_cm3": 7.86, "volume_Å3_per_atom": 11.74, "magnetic_order": "ferrimagnetic", "kind_of_order_is_decided_in_this_method": true, "net_moment_μB_per_formula_unit": 2.55, "dimensions_of_bonding": 3, "is_polar": false, "nearest_neighbours_Å": {"Cr–Ni": 2.52, "Fe–Fe": 2.52}, "neighbours": {"Cr": "4 Ni at 2.52 Å and 8 Fe at 2.57 Å [cuboctahedron]", "Fe": "4 Fe at 2.52 Å, 4 Cr at 2.57 Å and 4 Ni at 2.57 Å [cuboctahedron]", "Ni": "4 Cr at 2.52 Å and 8 Fe at 2.57 Å [cuboctahedron]"}, "shortest_distances_of_other_pairs_Å": {"Cr–Cr": 3.57, "Ni–Ni": 3.57}, "lowest_mixture_of_other_formulas": [{"formula": "FeNi", "space_group": "P4/mmm", "share_of_atoms": 0.429, "formation_energy_eV_per_atom": -0.105, "structure_is_from": "the Materials Project"}, {"formula": "Fe8Ni", "space_group": "I4/mmm", "share_of_atoms": 0.321, "formation_energy_eV_per_atom": -0.044, "structure_is_from": "Alexandria"}, {"formula": "Cr", "share_of_atoms": 0.25}], "energy_above_that_mixture_meV_per_atom": 90}, "notes_on_the_results": {"notes": ["The relaxed crystal is itself among the listed phases, one from Alexandria."]}, "run_times": {"relaxation_and_ground_state": ["The learned potential PET-OMat, first guess at the structure, which DFT may not use (4 atoms): 11 s on 4 vCPUs (AMD EPYC).", "r²SCAN single point (4 atoms, 200 k-points, spin-polarised): 59 s on 4 vCPUs (Intel Xeon Platinum 8488C).", "r²SCAN relaxation, 2 runs (4 atoms, spin-polarised): 10 s (864 k-points, 6 steps) and 73 s (4,500 k-points, 4 steps) on 4 vCPUs.", "r²SCAN relaxation (8 atoms, 384 k-points, spin-polarised, 8 steps): 18 s on 16 vCPUs (AMD EPYC).", "r²SCAN single point, 9 runs (light settings): from 6 s (4 atoms, 972 k-points) to 24 s (8 atoms, 512 k-points, spin-polarised) on 4 vCPUs (AMD EPYC), summing to 1.7 min.", "r²SCAN single point, 4 runs (8 atoms, spin-polarised): from 8 s to 14 s (both of those: 512 k-points, light settings) on 16 vCPUs (AMD EPYC), summing to 47 s.", "r²SCAN single point with band energies (4 atoms, 4,500 k-points, bands at 392 k-points, spin-polarised): 20 s on 4 vCPUs (Intel Xeon 6975P-C).", "Together these used 36 vCPU-minutes."]}}